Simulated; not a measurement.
{"formula": "Ni(NO3)2·6H2O", "space_group": "P-1", "property": "orbital make-up of the electronic states", "method": {"name": "r²SCAN+U+rVV10 (U = 2.4 eV on Ni), with Löwdin's projections of the states", "program": "our DFT code", "known_error": "In our tests on eleven compounds of Cr to Ni, VASP's U, which acts on other orbitals than our DFT code's, gave the d states 1 to 9 points more of the valence edge, in one made the lowest empty state another band's, and moved the d states' centre up by up to 0.4 eV and the anion's p down by up to 0.6 in the five where those were compared, while another choice of orbitals often changes a share by 10 to 60% of itself."}, "notes": ["Our DFT code projects the states on free atoms' orbitals, made orthogonal by Löwdin's method, and our own script averages over energy, so counts and shares are approximate.", "A shell's centre is the mean energy of the middle 80% of its filled states, over all its element's atoms, and its marks are the means around their 10% and 90% points. Its count includes its share of the bonds, so a formally empty shell has one too.", "What a shell has below the lowest energy that is counted, as in the 2s bands of N, O and F, is left out, so its count can be short.", "Energies are from the valence-band top, and states are counted down to −12 eV. A shell may have gaps between its marks, so its centre is a mean and needn't be a level. Weight in a distant band can pull a mark far out, and the centre too.", "The U lowers the filled states of the shell that it acts on and raises the empty ones, so these figures depend on its size.", "The shares of the highest filled and the lowest empty state are means over any states that are degenerate with them. Those within 0.3 eV can differ, since a flatter band nearby can outweigh that state.", "The rest of the states lies in shells that aren't named, such as most elements' outer s, or in no orbital, as between the atoms. Most metals' empty p shells aren't projected on, so their neighbours' counts and shares take in part of that weight.", "The remaining notes are on the crystal's structure and ground state.", "In our tests on oxides of divalent Mn or Ni, the gap in r²SCAN with a U was mostly too narrow, by up to 1.8 eV.", "r²SCAN+U+rVV10 can choose the wrong magnetic order, or give one to a crystal that really has none."], "caution": "The crystal's structure or ground state is in some doubt; see the notes after the results.", "values": {"filled_shells": {"N 2p": {"electrons_per_atom": 1.8, "centre_eV": -7.79, "lower_mark_eV": -8.5, "upper_mark_eV": -6.9}, "H 1s": {"electrons_per_atom": 0.4, "centre_eV": -7.26, "lower_mark_eV": -8.9, "upper_mark_eV": -4.3}, "Ni 3d": {"electrons_per_atom": 8.2, "centre_eV": -1.95, "lower_mark_eV": -5.0, "upper_mark_eV": -0.6}, "O 2p": {"electrons_per_atom": 4.8, "centre_eV": -3.77, "lower_mark_eV": -8.0, "upper_mark_eV": -0.8}}, "shares_within_0.3_eV_of_the_valence_band_top_percent": {"O 2p": 94, "Ni 3d": 5, "the rest": 1}, "shares_within_0.3_eV_of_the_conduction_band_bottom_percent": {"O 2p": 55, "N 2p": 38, "H 1s": 3, "the rest": 4}, "shares_of_the_highest_filled_state_percent": {"O 2p": 95, "Ni 3d": 4, "the rest": 1}, "shares_of_the_lowest_empty_state_percent": {"O 2p": 54, "N 2p": 38, "H 1s": 4, "the rest": 5}}, "structure": {"cell": {"a": 5.652, "b": 7.597, "c": 11.163, "alpha": 107.13, "beta": 97.64, "gamma": 100.55}, "sites": [["N", "2i", 0.0637, 0.2617, 0.3882], ["N", "2i", 0.2861, 0.0543, 0.1277], ["H", "2i", 0.0858, 0.7191, 0.3957], ["H", "2i", 0.1041, 0.8773, 0.3327], ["H", "2i", 0.1125, 0.1518, 0.887], ["H", "2i", 0.1876, 0.5995, 0.1921], ["H", "2i", 0.2433, 0.4007, 0.1328], ["H", "2i", 0.2731, 0.566, 0.9857], ["H", "2i", 0.2987, 0.6009, 0.6342], ["H", "2i", 0.3405, 0.691, 0.8997], ["H", "2i", 0.3247, 0.013, 0.6211], ["H", "2i", 0.3585, 0.0825, 0.8707], ["H", "2i", 0.3602, 0.1523, 0.5445], ["H", "2i", 0.5537, 0.5472, 0.6377], ["Ni", "2i", 0.3379, 0.3546, 0.7667], ["O", "2i", 0.036, 0.743, 0.3164], ["O", "2i", 0.1501, 0.7782, 0.5891], ["O", "2i", 0.1332, 0.4129, 0.3685], ["O", "2i", 0.1453, 0.1611, 0.1223], ["O", "2i", 0.2044, 0.888, 0.1234], ["O", "2i", 0.2014, 0.1496, 0.3868], ["O", "2i", 0.2477, 0.5675, 0.8975], ["O", "2i", 0.2842, 0.192, 0.8797], ["O", "2i", 0.2982, 0.5364, 0.1441], ["O", "2i", 0.3809, 0.5003, 0.6395], ["O", "2i", 0.4194, 0.1376, 0.6263], ["O", "2i", 0.485, 0.8881, 0.8616]], "relaxed_in": "r²SCAN+U+rVV10 (U = 2.4 eV on Ni)", "starting_structure": "a measured one from the Crystallography Open Database"}, "ground_state": {"method": "r²SCAN+U+rVV10", "program": "our DFT code", "energy_above_hull_meV_per_atom": 0, "magnetic_order": "antiferromagnetic", "kind_of_order_is_decided_in_this_method": false}, "notes_on_the_results": {"notes": ["The remaining notes are on the crystal's structure and ground state.", "Its volume ends 8% smaller than in the measured structure from which it began. The calculation leaves out thermal and zero-point expansion.", "The magnetic order is undecided, since the lowest states are too close to rank with confidence."]}, "run_times": {"this_property": ["Our DFT code, r²SCAN+U+rVV10 single point with density of states (54 atoms, 60 k-points, 480-point k-mesh for the density of states, spin-polarised): 14 min on 16 vCPUs (Intel Xeon)."]}}